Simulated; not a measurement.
{"title": "On CuCl₂(001), one Cu atom takes 2 OCH₃ in exchange for the surface's halide", "sort": "ligand exchange", "process": "A model of a step in thermal atomic layer etching. Materials and reagents are varied systematically, so this pair needn't be a known or workable etch.", "surface": "CuCl₂(001). The reacting atom is one of the top Cu atoms, chosen for its low coordination. It starts with 4 Cl as neighbours, of which no Cl is terminal.", "notation": "Each energy is that of its equation's right side less the left, so it's negative where energy is released. What isn't in square brackets is a gas.", "series": [{"series": "On chlorides, heavier halides and chlorinated surfaces, a metal atom takes 2 OCH₃ in exchange for the surface's halide", "what_changes": "the surface", "here": "CuCl₂(001)"}, {"series": "On CuCl₂(001), one Cu atom takes 2 of an anionic ligand in exchange for the surface's halide", "what_changes": "the ligand", "here": "OCH₃"}, {"series": "On CuCl₂(001), one Cu atom takes one OCH₃ after another", "what_changes": "their number", "here": 2}, {"series": "On chlorides, heavier halides and chlorinated surfaces, a metal atom takes as many OCH₃ as its valence", "what_changes": "the surface", "here": "CuCl₂(001)"}], "method": {"slab": "The slab was cut from the crystal, at r²SCAN+rVV10's lattice, as a stoichiometric and nonpolar one whose ending the learned potential PET-MAD chose. Both its sides were relaxed in r²SCAN+rVV10 before its lowest atoms were held. Its ions start in high spin, all parallel. The searches for lower electronic states keep that order, and no Hubbard U is used. For this record DFT relaxed all but the 30 held atoms of the slab's 90 (Cu₃₀Cl₆₀), in a periodic cell of 13.04 by 13.04 Å at 101° (1.67 nm²) that is 27.5 Å high.", "dft": "Plane-wave PAW DFT in our DFT code, with a cutoff of 570 eV (around which the plane waves fade out), the Γ point alone, Gaussian smearing of 0.02 eV and a dipole correction. Each gas is one molecule in a box, at the same cutoff. Structures were converged on r²SCAN+rVV10's own forces, to 0.03 eV/Å unless a doubt says otherwise, by our optimiser, in which a learned potential only chooses the next point. Each energy is then a single point with a search for lower electronic states, magnetic ones included. The values in HSE06-D3(BJ), rev-vdW-DF2 and RPBE are such single points on r²SCAN+rVV10's structures, and not those methods' own minima or saddles. RPBE has no dispersion term, so can put a state that dispersion binds, as it does a large adsorbed molecule, far too high.", "search": "Each changed surface was searched with the potential PET-MAD-S 1.6, learned from r²SCAN without spin, with D3(BJ) added, in 144 to 480 relaxations from random starts, short hot dynamics, ligands placed anew and hops of anions. The lowest forms were then annealed and ranked again by a second learned potential, for further starts. Only forms in which every ligand is whole and bonded to the reacting atom, and no other metal atom has moved by over 1.6 Å, were counted. Those counts include a deeper search, from new starts and with more moves of anions, for the surface with 2 OCH₃ on its Cu atom and 2 Cl fewer and the surface without its Cu atom and 2 Cl. The vacancy was also searched without the limit on moves, which gained 0.1 eV at most. Molecules' shapes and spins were searched with the learned potential OrbMol-v2. DFT relaxed the lowest one or few of each, and its own lowest is given. A lower form may exist.", "crystal": "The bulk crystal is CuCl₂ in the space group C2/m, relaxed in r²SCAN+rVV10, with a 7×7×4 mesh of k-points. It starts as a ferromagnet, and its largest moment in μB ends at 0.7 in HSE06-D3(BJ), 0.5 in RPBE, 0.5 in rev-vdW-DF2 and 0.6 in r²SCAN+rVV10."}, "known_errors": ["This sort missed our check against the temperatures at which chlorosilanes and TiCl₄ begin to etch fluoride powders, which tests only an order. Over 17 cases, the energy of an atom's whole removal from one flat face in r²SCAN+rVV10 put 28 of 38 like pairs (74%) in the measured order, where the mark was 75% and chance gives 50%. Those cases rest on seven slabs, and no other ligand or sort of surface was tested.", "A search with twice the effort and another seed led DFT to a form of one of the changed surfaces over 0.1 eV lower in 11 of 46 repeated cases (by up to 1.33 eV). Those repeats were made without any deeper search. On halides, slabs with 1.5 to 2.1 times the atoms changed 12 cases' energies by 0.076 eV on average (2.1% of their mean size), and by at most 0.22. VASP, on the same structures and where it found the same total moments, changed 26 cases' energies by 0.035 eV on average (1.3% of their mean size), and by at most 0.18. A finer k-mesh changed 24 cases' energies by 0.007 eV on average (0.2% of their mean size), and by at most 0.08.", "With two or more ligands on the atom, one search alone can miss a far lower form. ", "Molecules and crystals passed our check of the changes between like cases, against measured or tabulated enthalpies, which include the vibrations that these energies lack. r²SCAN+rVV10's mean errors, with their shares of the enthalpies' mean size, were 0.17 eV (5%) for 19 sublimations of halides, 0.10 eV (9%) for 13 gaseous dimers and adducts, 0.31 eV (33%) for 9 gas reactions that each exchange two to four F for Cl (half of it from InF₃ alone) and 0.33 eV (35%) for 4 reactions that form gaseous acetylacetonates. In the first two groups its values mostly lie above the enthalpies. On r²SCAN+rVV10's structures the four shares were 4, 8, 50 and 52% in HSE06-D3(BJ); 11, 10, 39 and 46% in rev-vdW-DF2; 43, 42, 41 and 53% in RPBE; 4, 5, 35 and 24% in ωB97M-V.", "Energies are electronic ones, extrapolated to no smearing, with no zero-point, thermal or entropy terms and no spin–orbit coupling. They hold for this slab and coverage, and the slab's size wasn't varied for this case.", "These are differences between minima. No barrier was calculated, nor any decomposition of the ligands, and each gas is the one written molecule, though some would condense or form larger ones."], "values": [{"quantity": "energy to take up the last ligand from its acid", "definition": "[the surface with 1 OCH₃ on its Cu atom and 1 Cl fewer] + CH₃OH → [the surface with 2 OCH₃ on its Cu atom and 2 Cl fewer] + HCl", "eV": {"r²SCAN+rVV10": 0.48, "HSE06-D3(BJ)": 0.67, "rev-vdW-DF2": 0.46, "RPBE": 0.44}, "agreement": "The 3 methods with dispersion agree on the sign, and span 0.21 eV, or 44% of r²SCAN+rVV10's value. RPBE, without dispersion, has the same sign as r²SCAN+rVV10."}, {"quantity": "energy for the atom to leave with its ligands", "definition": "[the surface with 2 OCH₃ on its Cu atom and 2 Cl fewer] → [the surface without its Cu atom and 2 Cl] + Cu(OCH₃)₂", "eV": {"r²SCAN+rVV10": 4.17, "HSE06-D3(BJ)": 4.22, "rev-vdW-DF2": 3.29, "RPBE": 1.71}, "agreement": "The 3 methods with dispersion agree on the sign, and span 0.93 eV, or 22% of r²SCAN+rVV10's value. RPBE, without dispersion, has the same sign as r²SCAN+rVV10."}, {"quantity": "energy for the atom to leave as its plain halide", "definition": "[the starting surface] → [the surface without its Cu atom and 2 Cl] + CuCl₂", "eV": {"r²SCAN+rVV10": 3.57, "HSE06-D3(BJ)": 3.71, "rev-vdW-DF2": 2.79, "RPBE": 1.26}, "agreement": "The 3 methods with dispersion agree on the sign, and span 0.92 eV, or 26% of r²SCAN+rVV10's value. RPBE, without dispersion, has the same sign as r²SCAN+rVV10."}, {"quantity": "energy of the whole removal from this site", "definition": "[the starting surface] + 2 CH₃OH → [the surface without its Cu atom and 2 Cl] + Cu(OCH₃)₂ + 2 HCl", "eV": {"r²SCAN+rVV10": 4.92, "HSE06-D3(BJ)": 5.3, "rev-vdW-DF2": 4.0, "RPBE": 2.59}, "agreement": "The 3 methods with dispersion agree on the sign, and span 1.30 eV, or 26% of r²SCAN+rVV10's value. RPBE, without dispersion, has the same sign as r²SCAN+rVV10."}, {"quantity": "energy of the whole removal from the bulk crystal", "definition": "[one Cu atom's share of the bulk crystal] + 2 CH₃OH → Cu(OCH₃)₂ + 2 HCl", "eV": {"r²SCAN+rVV10": 3.37, "HSE06-D3(BJ)": 3.7, "rev-vdW-DF2": 2.78, "RPBE": 1.87}, "agreement": "The 3 methods with dispersion agree on the sign, and span 0.92 eV, or 27% of r²SCAN+rVV10's value. RPBE, without dispersion, has the same sign as r²SCAN+rVV10."}], "notes": ["In 5 of the slabs the program warned of a lower magnetic state than the order that is kept.", "In the search for the surface with 2 OCH₃ on its Cu atom and 2 Cl fewer, the learned potential met a form 0.13 eV below its own lowest, in which a ligand was no longer bonded to the reacting atom, and which DFT didn't calculate. That form was passed over, so the state may be metastable.", "With 2 OCH₃, 1 OCH₃ lies under the surface, and no way there was calculated. So that state's energy isn't that of binding on top.", "In RPBE and rev-vdW-DF2 a slab has next to no gap where r²SCAN+rVV10 gives it one, so those values are less sure.", "HSE06-D3(BJ)'s values are less sure, since the program warned of the surface with 1 OCH₃ on its Cu atom and 1 Cl fewer, the surface with 2 OCH₃ on its Cu atom and 2 Cl fewer and the surface without its Cu atom and 2 Cl (lower energy magnetic state).", "rev-vdW-DF2's values are less sure, since the program warned of the starting surface, the surface with 1 OCH₃ on its Cu atom and 1 Cl fewer, the surface with 2 OCH₃ on its Cu atom and 2 Cl fewer, the surface without its Cu atom and 2 Cl and CuCl₂ (lower energy magnetic state, fractionally occupied shell).", "RPBE's values are less sure, since the program warned of the starting surface, the surface with 1 OCH₃ on its Cu atom and 1 Cl fewer, the surface with 2 OCH₃ on its Cu atom and 2 Cl fewer, the surface without its Cu atom and 2 Cl and CuCl₂ (lower energy magnetic state, changed orbitals)."], "states": {"about": "All of these are r²SCAN+rVV10's, unless a key names another method. An atom's number is its place in the cell, and a bonded neighbour is any atom within about 1.3 times the sum of the covalent radii. Atoms' moments are Hirshfeld's. A slab's gap and edges are those of the whole thin slab at its k-points, surface states and underside included, so they aren't the material's own. Where a molecule has no bound empty level, its LUMO is a state of its box. The dipole is the whole cell's, and is positive where its positive end is on top. Numbers differ from state to state. Positions are those of the reacting atom, its ligands and their bonded neighbours, or of the atoms around a vacancy, with the vacuum along +z.", "each": [{"state": "the starting surface", "formula": "Cu₃₀Cl₆₀", "bonded_neighbours_Å": {"Cu22": "Cl46 2.28, Cl54 2.28, Cl73 2.28, Cl81 2.28"}, "bonds_that_tie_it_to_the_surface_Å": {"Cu22": [2.28, 2.28, 2.28, 2.28]}, "bader_charges_e": {"Cu22": 1.01}, "moments_muB": {"cell": 30.0, "Cu22": 0.58, "sizes on the other Cu": "0.58 to 0.58"}, "gap_eV": {"r²SCAN+rVV10": 0.87, "HSE06-D3(BJ)": 2.53}, "band_edges_from_the_vacuum_eV": {"r²SCAN+rVV10": {"highest_filled": -7.12, "lowest_empty": -6.25}, "HSE06-D3(BJ)": {"highest_filled": -7.99, "lowest_empty": -5.46}}, "dipole_e_Å": 0.0, "positions_Å": "Cu22 5.84 7.99 13.11; Cl46 7.50 8.77 11.75; Cl54 5.40 6.21 11.75; Cl73 6.27 9.77 14.47; Cl81 4.18 7.21 14.47"}, {"state": "the surface with 1 OCH₃ on its Cu atom and 1 Cl fewer", "formula": "Cu₃₀CH₃OCl₅₉", "other_starts_relaxed_by_dft_lie_higher_by_eV": [0.15, 0.44], "bonded_neighbours_Å": {"Cu22": "O90 1.97, Cl54 2.27, Cl46 2.30, Cl73 2.31"}, "bonds_that_tie_it_to_the_surface_Å": {"Cu22": [2.27, 2.3, 2.31]}, "ligands'_bonds_to_metal_atoms_Å": ["OCH₃: O90–Cu22 1.97, O90–Cu25 1.97"], "rise_from_its_starting_place_Å": -0.08, "bader_charges_e": {"Cu22": 1.06, "O90": -1.1, "sum over the ligands": -0.51}, "moments_muB": {"cell": 30.0, "Cu22": 0.59, "O90": 0.21, "sizes on the other Cu": "0.57 to 0.59"}, "gap_eV": {"r²SCAN+rVV10": 0.86, "HSE06-D3(BJ)": 2.53}, "dipole_e_Å": 0.2}, {"state": "the surface with 2 OCH₃ on its Cu atom and 2 Cl fewer", "formula": "Cu₃₀C₂H₆O₂Cl₅₈", "other_starts_relaxed_by_dft_lie_higher_by_eV": [0.0, 0.0, 0.29], "bonded_neighbours_Å": {"Cu22": "O89 1.98, O94 1.98, Cl72 2.30, Cl53 2.31"}, "bonds_that_tie_it_to_the_surface_Å": {"Cu22": [2.3, 2.31]}, "ligands'_bonds_to_metal_atoms_Å": ["OCH₃: O89–Cu22 1.98, O89–Cu25 1.97", "OCH₃: O94–Cu18 1.96, O94–Cu22 1.98"], "rise_from_its_starting_place_Å": 0.3, "bader_charges_e": {"Cu22": 1.1, "O89": -1.1, "O94": -1.11, "sum over the ligands": -1.04}, "moments_muB": {"cell": 30.0, "Cu22": 0.61, "O89": 0.2, "O94": 0.2, "sizes on the other Cu": "0.57 to 0.59"}, "gap_eV": {"r²SCAN+rVV10": 0.8, "HSE06-D3(BJ)": 2.46}, "band_edges_from_the_vacuum_eV": {"r²SCAN+rVV10": {"highest_filled": -6.96, "lowest_empty": -6.16}, "HSE06-D3(BJ)": {"highest_filled": -7.84, "lowest_empty": -5.38}}, "dipole_e_Å": 0.07, "positions_Å": "Cu18 7.90 10.40 13.52; Cu22 5.84 7.98 13.40; Cu25 3.76 5.59 13.18; Cl53 5.49 6.28 11.87; Cl72 6.12 9.77 14.82; O89 4.15 7.26 14.15; C90 4.10 7.19 15.58; H91 4.29 8.18 16.00; H92 3.10 6.87 15.89; H93 4.84 6.48 15.97; O94 7.52 8.69 12.64; C95 7.49 8.79 11.21; H96 8.45 9.16 10.85; H97 7.31 7.80 10.79; H98 6.69 9.46 10.89"}, {"state": "CH₃OH", "formula": "CH₄O", "bonded_neighbours_Å": {"H1": "O2 0.96"}, "bader_charges_e": {"H1": 0.56, "O2": -1.11}}, {"state": "HCl", "formula": "HCl", "bonded_neighbours_Å": {"H1": "Cl2 1.28"}, "bader_charges_e": {"H1": 0.29, "Cl2": -0.29}}, {"state": "the surface without its Cu atom and 2 Cl", "formula": "Cu₂₉Cl₅₈", "other_starts_relaxed_by_dft_lie_higher_by_eV": [0.18, 0.59], "bonded_neighbours_Å": {"Cl53": "Cu24 2.13, Cu10 2.65", "Cl45": "Cu18 2.13, Cu6 2.65", "Cu24": "Cl53 2.13, Cl84 2.23, Cl61 2.26, Cl81 2.55", "Cu18": "Cl45 2.13, Cl69 2.23, Cl39 2.26, Cl70 2.55", "Cu10": "Cl54 2.27, Cl51 2.28, Cl62 2.29, Cl59 2.32, Cl53 2.65", "Cu6": "Cl54 2.27, Cl51 2.28, Cl46 2.29, Cl43 2.32, Cl45 2.65"}, "moments_muB": {"cell": 29.0, "sizes on the other Cu": "0.57 to 0.59"}, "gap_eV": {"r²SCAN+rVV10": 0.5, "HSE06-D3(BJ)": 2.05}, "dipole_e_Å": 0.07, "positions_Å": "Cu6 9.26 7.32 13.03; Cu10 7.19 4.78 13.03; Cu18 7.91 10.75 12.78; Cu24 3.55 5.42 12.78; Cl45 7.45 8.87 11.88; Cl53 5.30 6.25 11.88"}, {"state": "Cu(OCH₃)₂", "formula": "CuC₂H₆O₂", "bonded_neighbours_Å": {"Cu1": "O7 1.73, O2 1.73"}, "bader_charges_e": {"Cu1": 0.91, "O2": -1.05, "O7": -1.05}, "moments_muB": {"molecule": 1.0, "Cu1": 0.4, "O2": 0.25, "O7": 0.25}, "homo_lumo_gap_eV": {"r²SCAN+rVV10": 1.39, "HSE06-D3(BJ)": 2.78}, "positions_Å": "Cu1 7.96 9.19 9.10; O2 7.75 10.43 7.91; C3 7.70 10.26 6.52; H4 6.78 10.72 6.14; H5 7.74 9.21 6.20; H6 8.54 10.79 6.07; O7 8.16 8.10 10.42; C8 8.32 6.71 10.35; H9 9.21 6.41 10.92; H10 7.46 6.22 10.82; H11 8.42 6.32 9.33"}, {"state": "CuCl₂", "formula": "CuCl₂", "bonded_neighbours_Å": {"Cu1": "Cl2 2.03, Cl3 2.03"}, "bader_charges_e": {"Cu1": 0.87, "Cl3": -0.43}, "moments_muB": {"molecule": 1.0, "Cu1": 0.49, "Cl2": 0.26, "Cl3": 0.26}}]}, "run_times": ["r²SCAN+rVV10 relaxation in our DFT code, with the learned potential PET-MAD choosing the steps, 15 runs (87 to 98 atoms): 189 to 884 s each on 16 vCPUs (AMD EPYC, Intel Xeon).", "r²SCAN+rVV10 single point in our DFT code, with a search for lower electronic states, 15 runs (87 to 98 atoms): 120 to 441 s each on 16 vCPUs (AMD EPYC, Intel Xeon, Intel Xeon 6975P-C).", "search for low forms with the learned potential PET-MAD and D3(BJ), 7 runs (87 to 98 atoms): 748 to 1,837 s each on 16 vCPUs (AMD EPYC, Intel Xeon).", "search for low forms with the learned potential PET-MAD and D3(BJ) (90 atoms): 885 s on 32 vCPUs (Intel Xeon).", "rev-vdW-DF2 single point in our DFT code, with a search for lower electronic states, 5 runs (87 to 98 atoms): 92 to 381 s each on 16 vCPUs (AMD EPYC, Intel Xeon).", "RPBE single point in our DFT code, with a search for lower electronic states, 5 runs (87 to 98 atoms): 75 to 94 s each on 16 vCPUs (AMD EPYC).", "HSE06-D3(BJ) single point in our DFT code, with a search for lower electronic states, 3 runs (87 to 90 atoms): 19 to 24 s each on one H200.", "anneals by molecular dynamics, and relaxations with a learned potential, and not DFT, 4 runs (87 to 98 atoms): 73 to 132 s each on one shared H100.", "HSE06-D3(BJ) single point in our DFT code, with a search for lower electronic states, 2 runs (94 to 98 atoms): 24 to 25 s each on one H100.", "search for a molecule's low forms with the learned potential OrbMol-v2, 4 runs (2 to 11 atoms): 9 to 19 s each on 8 vCPUs (AMD EPYC, Intel Xeon).", "r²SCAN+rVV10 relaxation of a molecule in our DFT code, with the learned potential OrbMol-v2 choosing the steps, 4 runs (2 to 11 atoms): 13 to 172 s each on 16 vCPUs (AMD EPYC).", "r²SCAN+rVV10 single point of a molecule in our DFT code, with a search for lower electronic states, 3 runs (2 to 6 atoms): 37 to 78 s each on 8 vCPUs (AMD EPYC).", "rev-vdW-DF2 single point of a molecule in our DFT code, with a search for lower electronic states, 3 runs (2 to 6 atoms): 20 to 66 s each on 8 vCPUs (AMD EPYC).", "RPBE single point of a molecule in our DFT code, with a search for lower electronic states, 3 runs (2 to 6 atoms): 9 to 74 s each on 8 vCPUs (AMD EPYC).", "HSE06-D3(BJ) single point of a molecule in our DFT code, with a search for lower electronic states, 2 runs (2 to 6 atoms): 17 to 24 s each on 8 vCPUs (AMD EPYC).", "ωB97M-V single point of a molecule in our DFT code, with a search for lower electronic states, 2 runs (2 to 6 atoms): 60 to 80 s each on 8 vCPUs (AMD EPYC).", "r²SCAN+rVV10 single point of a molecule in our DFT code, with a search for lower electronic states (11 atoms): 89 s on 16 vCPUs (Intel Xeon).", "rev-vdW-DF2 single point of a molecule in our DFT code, with a search for lower electronic states (11 atoms): 65 s on 16 vCPUs (Intel Xeon).", "RPBE single point of a molecule in our DFT code, with a search for lower electronic states (11 atoms): 64 s on 16 vCPUs (Intel Xeon 6975P-C).", "HSE06-D3(BJ) single point of a molecule in our DFT code, with a search for lower electronic states (11 atoms): 64 s on 16 vCPUs (Intel Xeon).", "ωB97M-V single point of a molecule in our DFT code, with a search for lower electronic states (11 atoms): 252 s on 16 vCPUs (Intel Xeon 6975P-C).", "HSE06-D3(BJ) single point of a molecule in our DFT code, with a search for lower electronic states (3 atoms): 17 s on one H200.", "ωB97M-V single point of a molecule in our DFT code, with a search for lower electronic states (3 atoms): 19 s on one H200.", "r²SCAN+rVV10 single point of the bulk crystal in our DFT code, with a search for lower electronic states (3 atoms): 8 s on 16 vCPUs (AMD EPYC).", "rev-vdW-DF2 single point of the bulk crystal in our DFT code, with a search for lower electronic states (3 atoms): 7 s on 16 vCPUs (AMD EPYC).", "RPBE single point of the bulk crystal in our DFT code, with a search for lower electronic states (3 atoms): 7 s on 16 vCPUs (AMD EPYC).", "HSE06-D3(BJ) single point of the bulk crystal in our DFT code, with a search for lower electronic states (3 atoms): 12 s on one H100."]}